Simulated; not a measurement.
{"formula": "K3LiU2Te6", "space_group": "C2/m", "property": "electric field gradients and quadrupole couplings", "method": {"name": "r²SCAN+rVV10", "program": "dft", "known_error": "In our tests on 74 crystals, none a known magnet or with a U, 83 quadrupole couplings lay typically 10% from the measured ones, but small ones can be far off, and in four salts with nearly degenerate d orbitals Fe's Mössbauer splittings were mostly 1.6 to 3 times too large."}, "notes": ["The gradients are for atoms at rest. Vzz is the tensor's principal value of largest size. A coupling is the size of eQVzz/h, for the isotope's tabulated quadrupole moment Q (Stone, IAEA, INDC(NDS)-0833, 2021). A site's number counts its element's sites in the structure's order.", "Spin–orbit coupling is left out, which can move the gradients at and beside U and Te. In our tests it moved some heavy elements' by next to nothing, and Bi's in Bi₂Se₃ by over half.", "The gradients are those of the magnetic state, whose order, uneven filling of the orbitals or slight distortion can give a site a gradient or an asymmetry that the structure's symmetry forbids. Where it makes a site's atoms differ, the largest is given. An NQR line leaves out the hyperfine field of that order, which would split it.", "The remaining notes are on the crystal's structure and ground state.", "A partly filled 5f shell has several states in r²SCAN, and a calculation can end in one that is up to 0.1 eV per atom above the lowest, with another gap and another ranking of the magnetic orders. In our tests, r²SCAN's volumes for metals with moments on uranium ran from 4% too small to 7% too large.", "DFT can miss strong correlation in the 5f bands of uranium, so the real states at the Fermi level may be quite different.", "The ground state's two gaps alone don't show whether spin–orbit coupling has inverted the bands.", "r²SCAN+rVV10 can give a metal moments that are too large, or that the real one lacks, and can choose the wrong order."], "caution": "Some of these results are doubtful; see the notes after them.", "structure": {"cell": {"a": 7.765, "b": 13.45, "c": 8.473, "beta": 107.71}, "sites": [["K", "2a", 0, 0, 0], ["K", "4g", 0, 0.3378, 0], ["Li", "2d", 0, 0.5, 0.5], ["U", "4h", 0, 0.1672, 0.5], ["Te", "4i", 0.2283, 0, 0.7084], ["Te", "8j", 0.2414, 0.3289, 0.7108]], "relaxed_in": "r²SCAN+rVV10", "starting_structure": "a calculated one from the Alexandria database"}, "values": {"sites": {"K1": {"Vzz_1e21_V_per_m2": -1.21, "asymmetry": 0.1, "isotope": "39K", "quadrupole_coupling_size_MHz": 1.77, "highest_NQR_line_MHz": 0.887}, "K2": {"Vzz_1e21_V_per_m2": -1.04, "asymmetry": 0.21, "isotope": "39K", "quadrupole_coupling_size_MHz": 1.52, "highest_NQR_line_MHz": 0.766}, "Li": {"Vzz_1e21_V_per_m2": 0.01}, "U": {"Vzz_1e21_V_per_m2": null}, "Te1": {"Vzz_1e21_V_per_m2": 1.94, "asymmetry": 0.92}, "Te2": {"Vzz_1e21_V_per_m2": -1.96, "asymmetry": 0.71}}}, "ground_state": {"method": "r²SCAN+rVV10", "program": "dft", "energy_above_hull_meV_per_atom": 8, "magnetic_order": "ferromagnetic", "kind_of_order_is_decided_in_this_method": false}, "notes_on_the_results": {"notes": ["In 10²¹ V/m², Vzz comes out as −2.61 (asymmetry 0.28) at U. That isn't given as a value, since the f shell may be partly filled, and this calculation can't be relied on for which of its orbitals are filled.", "At K1, K2, Te1 and Te2, a coarser mesh of k-points may change the gradient by up to a quarter, or by 0.04 × 10²¹ V/m² where it is small.", "At Li the asymmetry comes out as 0.29, with Vzz at 65° to its shortest bond (to Te), and 7Li's coupling and highest NQR line as 0.0096 and 0.0049 MHz. Only Vzz is given as a value, and it shows only that the gradient is near zero, since in a metal so small a one may be mostly the k-mesh's noise.", "Where the asymmetry is near 1, Vzz's sign and axis say little.", "The remaining notes are on the crystal's structure and ground state.", "The ground state's moments on uranium are the spins alone, without the orbital moments that spin–orbit coupling brings. The real moments on uranium, and their order, may be quite different, and in many such metals they vanish.", "The magnetic order is undecided, since the states that were compared may fill their orbitals differently.", "The gap depends on the magnetic order: on the k-points of the final runs in r²SCAN+rVV10, an order with opposed spins at +8.7 meV per U has a gap of about 0.4 eV, where the given order has none."]}, "run_times": {"this_property": ["r²SCAN+rVV10 single point with electric field gradients, 2 runs (12 atoms, spin-polarised): 61 s (240 k-points) and 3.5 min (448 k-points) on 16 vCPUs."]}}